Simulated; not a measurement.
{"material": "amorphous B₃₂H₂₈N₂₅C₁₅ at 1.753 g/cm³", "family": "covalent amorphous films", "design": {"base": "B", "second": "N", "second_percent": 25, "third": "H", "third_percent": 28, "fourth": "C", "fourth_percent": 15, "packing": 62}, "nominal_atomic_percent": {"B": 32.0, "C": 15.0, "H": 28.0, "N": 25.0}, "method": "One cell of this glass, which learned potentials quenched from the melt and DFT then relaxed. One cell's values scatter about the glass's. Springs hindered gas molecules from forming while it was hot, and where there is Si they also hinder any O from bonding to C or H. The density is an input. So fast a quench leaves far more dangling bonds than a real film has, and the composition may really crystallise or unmix. VASP then calculated the cells in r²SCAN+rVV10 at one k-point, without spin. A cell counts as relaxed if no force is over 0.15 eV/Å. A learned potential proposes how the ions follow a strain or a field, and directions in which it slides are pinned. That can leave one cell's modulus a fifth too high. The moduli are Voigt's averages, an upper bound. Neighbours are counted within 0.4 Å of the sum of their covalent radii but not across four-membered rings, and their means are over the atoms other than hydrogen. The mean bond length averages each kind of bond's median, and leaves out bonds to hydrogen. The formation energy is from the elements' crystals and molecules, whose runs had their own cutoff and k-meshes, with no correction. The electrons' responses are plain r²SCAN's. The spectrum is of independent electrons on a finer mesh, with the empty bands raised by HSE06's shift. The index is at 633 nm, from ε∞ in a finite field, with that spectrum's dispersion. A defect's absorption can pull a cell's index below √ε∞.", "check_against_measurements": {"summary": "Against measurements on deposited films, at their measured densities, this method's mean error, and its root-mean-square error in a change, were: Young's modulus 15% high and 31% (9 cases, and 4 with no value); index 31% high and 76% (10 cases, and 7 with no value); dielectric constant κ 4% low and 23% (13 cases, and 1 with no value). Over amorphous materials of all sorts, they were 1% high and 2% for 50 bond lengths, and 1% high and 13% for 53 coordination numbers. The index did no better than predicting no change. No formation energy or thermal conductivity was compared.", "properties": {"Young's modulus": {"bar": "missed, with an error in a change of 31%, against a bar of 22% and 143% for predicting no change", "least_change_taken_as_resolved": "37%"}, "dielectric constant κ": {"bar": "missed, with an error in a change of 23%, against a bar of 15% and 40% for predicting no change", "least_change_taken_as_resolved": "27%"}, "mean bond length": {"bar": "missed, with an error in a change of 2.7% among films, against a bar of 2% and 22% for predicting no change", "least_change_taken_as_resolved": "4%"}, "mean coordination number": {"bar": "missed, with an error in a change of 13% (15% among films), against a bar of 10% and 69% for predicting no change", "least_change_taken_as_resolved": "17%"}}, "failed": {"refractive index": "an error in a change of 76%, against a bar of 3.5% and 18% for predicting no change"}}, "atoms_in_the_cell": {"B": 40, "C": 19, "H": 35, "N": 31}, "density_g_per_cm3": 1.753, "youngs_modulus_gpa": 82.279, "mean_coordination": 3.244, "mean_bond_length_angstrom": 1.476, "formation_energy_ev_per_atom": -0.512, "pressure_gpa": 3.031, "bulk_modulus_gpa": 70.078, "shear_modulus_gpa": 31.541, "hse06_gap_between_levels_at_gamma_ev": 0.348, "failures": ["It gave no response to a field. Its gap in r²SCAN is under 0.25 eV, which is too narrow for a finite field."], "structure_from_the_learned_potential": {"cubic_cell_side_angstrom": 10.23, "positions_angstrom": {"B": [[8.852, 3.736, 8.75], [9.806, 5.565, 10.103], [1.335, 1.21, 6.963], [9.642, 0.836, 5.902], [3.549, 1.773, 8.601], [9.989, 3.185, 6.681], [8.759, 3.416, 0.808], [5.3, 1.433, 6.57], [4.049, 5.406, 1.899], [5.288, 0.964, 0.031], [0.994, 9.628, 1.381], [9.729, 1.338, 1.519], [0.01, 4.614, 4.725], [8.451, 9.437, 7.428], [9.263, 1.271, 8.299], [0.348, 3.393, 2.68], [6.574, 5.315, 6.163], [9.975, 5.82, 2.528], [9.718, 8.239, 2.848], [7.108, 7.919, 8.913], [5.058, 7.164, 2.7], [0.508, 7.363, 0.771], [2.014, 8.605, 9.547], [1.026, 2.261, 4.786], [3.412, 1.508, 5.978], [7.681, 7.359, 6.554], [2.777, 3.685, 3.283], [0.755, 6.631, 6.415], [7.751, 1.816, 0.074], [2.952, 0.533, 0.441], [0.148, 6.61, 8.911], [9.117, 5.56, 6.926], [4.001, 4.842, 5.238], [8.74, 9.007, 4.993], [9.071, 6.739, 4.648], [8.385, 9.818, 9.919], [1.781, 1.524, 2.434], [5.189, 3.959, 4.191], [10.092, 0.287, 3.574], [6.989, 2.0, 8.445]], "C": [[2.045, 5.673, 6.683], [2.687, 7.213, 4.928], [5.491, 5.067, 2.219], [1.489, 7.853, 5.657], [2.955, 5.906, 5.592], [3.267, 8.496, 8.608], [6.464, 0.55, 3.751], [5.97, 3.804, 2.822], [5.051, 0.76, 4.069], [6.332, 6.301, 2.267], [6.658, 2.006, 6.947], [3.91, 6.951, 1.625], [2.685, 3.043, 8.909], [8.506, 0.651, 0.854], [4.995, 7.866, 4.084], [10.096, 1.697, 7.128], [3.987, 7.958, 4.972], [3.675, 4.208, 9.124], [5.501, 4.667, 5.51]], "H": [[2.01, 3.315, 8.102], [0.941, 8.516, 4.997], [2.946, 7.418, 1.81], [7.032, 0.342, 4.653], [7.127, 6.232, 3.005], [5.619, 2.927, 2.267], [7.89, 0.267, 1.671], [6.782, 6.513, 1.289], [6.566, 9.965, 3.038], [7.591, 2.947, 0.927], [3.561, 2.128, 1.644], [7.494, 1.76, 6.301], [4.171, 8.558, 9.22], [6.445, 3.066, 6.672], [1.833, 0.521, 7.796], [1.87, 8.509, 6.447], [2.45, 7.022, 3.871], [2.421, 6.116, 7.622], [3.319, 7.559, 8.066], [2.107, 4.663, 1.548], [7.177, 8.424, 0.708], [4.297, 0.593, 3.313], [4.145, 8.518, 5.89], [4.235, 4.421, 8.211], [7.053, 3.762, 2.967], [3.154, 5.124, 9.418], [2.057, 2.935, 9.798], [6.899, 1.448, 3.297], [5.92, 8.321, 4.415], [5.485, 0.434, 1.09], [4.263, 7.241, 0.632], [6.371, 6.996, 9.065], [4.4, 3.984, 9.909], [1.931, 4.623, 6.92], [3.388, 9.306, 7.891]], "N": [[9.703, 5.728, 5.459], [2.035, 1.616, 5.77], [8.954, 4.404, 10.033], [4.075, 1.529, 7.278], [7.569, 5.926, 6.82], [9.76, 2.783, 1.657], [7.561, 8.323, 7.598], [4.667, 1.142, 5.24], [3.731, 3.686, 4.337], [2.915, 4.492, 2.14], [9.258, 4.142, 7.46], [1.558, 2.69, 3.308], [10.167, 1.199, 4.611], [8.857, 9.889, 6.106], [10.022, 6.626, 7.555], [8.895, 10.148, 8.608], [9.333, 9.324, 3.696], [0.325, 8.442, 1.691], [2.895, 1.362, 1.633], [0.398, 3.47, 5.431], [9.476, 6.915, 3.284], [0.057, 6.037, 1.141], [1.001, 7.587, 9.662], [6.4, 1.676, 9.684], [3.985, 0.922, 9.717], [0.624, 0.587, 2.253], [8.441, 2.304, 8.977], [8.211, 7.707, 5.262], [0.032, 4.632, 3.261], [1.968, 9.716, 0.328], [7.561, 8.67, 10.038]]}}, "structure_relaxed_by_dft": {"cubic_cell_side_angstrom": 10.23, "positions_angstrom": {"B": [[8.874, 3.736, 8.755], [9.765, 5.581, 10.083], [1.373, 1.322, 7.026], [9.696, 0.818, 5.925], [3.581, 1.774, 8.622], [9.98, 3.182, 6.666], [8.758, 3.515, 0.905], [5.333, 1.416, 6.57], [4.027, 5.473, 1.88], [5.306, 0.96, 0.045], [0.982, 9.629, 1.391], [9.785, 1.368, 1.486], [10.133, 4.568, 4.689], [8.461, 9.46, 7.453], [9.283, 1.278, 8.328], [0.392, 3.388, 2.66], [6.519, 5.334, 6.282], [9.925, 5.803, 2.503], [9.696, 8.222, 2.853], [7.043, 7.998, 8.914], [5.006, 7.02, 2.584], [0.466, 7.375, 0.758], [1.963, 8.637, 9.524], [1.061, 2.268, 4.81], [3.452, 1.474, 6.016], [7.666, 7.392, 6.585], [2.809, 3.699, 3.297], [0.933, 6.785, 6.625], [7.775, 1.838, 0.108], [2.957, 0.525, 0.47], [0.094, 6.64, 8.886], [9.089, 5.541, 6.872], [3.981, 4.786, 5.33], [8.739, 9.003, 5.013], [8.951, 6.682, 4.614], [8.4, 9.824, 9.95], [1.81, 1.514, 2.47], [5.231, 3.994, 4.257], [10.112, 0.27, 3.597], [7.019, 1.969, 8.461]], "C": [[2.081, 5.721, 6.805], [2.679, 7.15, 4.882], [5.46, 5.211, 2.202], [1.518, 7.865, 5.623], [2.961, 5.878, 5.641], [3.177, 8.559, 8.53], [6.428, 0.431, 3.742], [5.991, 3.969, 2.897], [5.012, 0.554, 4.117], [6.326, 6.411, 1.931], [6.693, 1.982, 6.968], [3.826, 6.979, 1.485], [2.736, 3.057, 8.952], [8.551, 0.67, 0.864], [4.998, 7.695, 3.998], [10.112, 1.698, 7.15], [4.017, 7.838, 4.924], [3.793, 4.152, 9.216], [5.478, 4.646, 5.629]], "H": [[2.088, 3.387, 8.137], [0.844, 8.362, 4.932], [2.85, 7.4, 1.738], [7.042, 0.293, 4.633], [7.243, 6.416, 2.515], [5.722, 3.075, 2.305], [7.978, 0.293, 1.721], [6.533, 6.556, 0.869], [6.581, 9.832, 3.051], [7.63, 2.98, 1.027], [3.637, 2.054, 1.722], [7.538, 1.771, 6.317], [4.102, 8.607, 9.113], [6.455, 3.052, 6.741], [1.889, 0.697, 7.906], [1.919, 8.674, 6.252], [2.412, 6.937, 3.833], [2.529, 5.927, 7.796], [3.212, 7.637, 7.956], [2.146, 4.61, 1.524], [7.143, 8.433, 0.723], [4.233, 0.316, 3.404], [4.232, 8.333, 5.873], [4.362, 4.364, 8.304], [7.088, 3.991, 2.978], [3.331, 5.085, 9.55], [2.095, 2.933, 9.837], [6.771, 1.361, 3.259], [5.96, 8.091, 4.323], [5.495, 0.442, 1.112], [4.162, 7.315, 0.503], [6.244, 7.124, 9.033], [4.502, 3.862, 9.999], [1.736, 4.689, 6.91], [3.247, 9.393, 7.83]], "N": [[9.416, 5.578, 5.36], [2.076, 1.661, 5.828], [8.952, 4.413, 10.01], [4.13, 1.545, 7.315], [7.52, 5.972, 6.916], [9.866, 2.784, 1.59], [7.522, 8.386, 7.604], [4.671, 1.04, 5.284], [3.771, 3.686, 4.351], [2.923, 4.519, 2.173], [9.245, 4.138, 7.444], [1.592, 2.688, 3.324], [0.004, 1.166, 4.639], [8.881, 9.896, 6.123], [10.012, 6.643, 7.509], [8.907, 10.16, 8.634], [9.344, 9.315, 3.715], [0.304, 8.446, 1.694], [2.932, 1.323, 1.682], [0.389, 3.461, 5.419], [9.412, 6.901, 3.263], [0.034, 6.05, 1.118], [0.944, 7.622, 9.64], [6.423, 1.666, 9.704], [3.993, 0.916, 9.745], [0.653, 0.583, 2.282], [8.451, 2.31, 8.987], [8.198, 7.715, 5.281], [0.009, 4.61, 3.228], [1.94, 9.737, 0.323], [7.526, 8.704, 10.054]]}}, "run_times": ["melt and quenches on learned NEPs in LAMMPS, and an anneal on PET-MAD-S 1.6, 6 runs (122 to 125 atoms): 6,809 to 6,919 s each on 4 vCPUs (AMD EPYC).", "r²SCAN+rVV10 relaxation in VASP, 6 runs (122 to 125 atoms): 471 to 1,646 s each on 16 vCPUs (AMD EPYC, Intel Xeon).", "r²SCAN response to a field in VASP, with no result: 92 s on 16 vCPUs (AMD EPYC).", "r²SCAN+rVV10 elastic constants in VASP, 6 runs (122 to 125 atoms): 484 to 2,453 s each on 16 vCPUs (AMD EPYC, Intel Xeon).", "HSE06 levels in VASP, 4 runs (122 to 125 atoms): 61 to 371 s each on 16 vCPUs (AMD EPYC, Intel Xeon).", "r²SCAN optical spectrum in VASP, 4 runs (122 to 125 atoms): 280 to 539 s each on 16 vCPUs (AMD EPYC, Intel Xeon).", "r²SCAN response to a field in VASP, 3 runs (122 to 125 atoms): 778 to 1,052 s each on 16 vCPUs (AMD EPYC, Intel Xeon).", "r²SCAN response to a field in VASP (again, by damped steps, as the Born charges had missed their sum rule) (122 atoms): 701 s on 16 vCPUs (AMD EPYC).", "r²SCAN+rVV10 force constants in VASP, 3 runs (122 to 125 atoms): 661 to 992 s each on 16 vCPUs (AMD EPYC)."]}